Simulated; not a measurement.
{"formula": "Sc3PTe2", "space_group": "C2/c", "property": "orbital make-up of the electronic states", "method": {"name": "r²SCAN, with Löwdin's projections of the states", "program": "our DFT code", "known_error": "In our tests on 61 crystals, our DFT code and VASP agreed within 0.05 eV on a centre and 1 point on a share nine times in ten, but another choice of orbitals often changes a share by 10 to 60% of itself, and typically moves a centre by 0.1 eV, or by 0.3 for an early metal's d and 0.7 for a metal's p."}, "notes": ["Our DFT code projects the states on free atoms' orbitals, made orthogonal by Löwdin's method, and our own script averages over energy, so counts and shares are approximate.", "A shell's centre is the mean energy of the middle 80% of its filled states, over all its element's atoms, and its marks are the means around their 10% and 90% points. Its count includes its share of the bonds, so a formally empty shell has one too.", "Energies are from the Fermi level, and states are counted down to −17 eV. A shell may have gaps between its marks, so its centre is a mean and needn't be a level. Weight in a distant band can pull a mark far out, and the centre too.", "Densities of states are of both spins, and are converged to about 5%, except beside narrow peaks and in dips. Those at the Fermi level are averaged over about 0.1 eV, so beside a steep edge they take in its tail.", "The rest of the states lies in shells that aren't named, such as most elements' outer s, or in no orbital, as between the atoms. Most metals' empty p shells aren't projected on, so their neighbours' counts and shares take in part of that weight.", "The d shell of Sc is wide enough to take in part of the neighbours' states, so its weight in the filled states and at the Fermi level can be too high.", "These states are calculated without spin–orbit coupling, which would split Te 5p."], "values": {"filled_shells": {"Sc 3d": {"electrons_per_atom": 1.9, "centre_eV": -2.85, "lower_mark_eV": null, "upper_mark_eV": -0.2}, "P 3p": {"electrons_per_atom": 4.1, "centre_eV": -3.52, "lower_mark_eV": -5.2, "upper_mark_eV": -2.7}, "Te 5s": {"electrons_per_atom": 1.7, "centre_eV": -12.6, "lower_mark_eV": -13.2, "upper_mark_eV": -11.6}, "Te 5p": {"electrons_per_atom": 4.7, "centre_eV": -4.22, "lower_mark_eV": -5.7, "upper_mark_eV": -2.7}}, "states_at_the_fermi_level_per_eV_per_atom": 0.6, "mean_states_per_eV_per_atom_in_ranges_from_the_fermi_level": {"−1.5 to 0 eV": 0.22, "−0.3 to 0 eV": 0.51, "0 to 0.3 eV": 0.52, "0 to 1.5 eV": 1.09}, "shares_at_the_fermi_level_percent": {"Sc 3d": 88, "Te 5p": 4, "P 3p": 1, "the rest": 6}, "states_at_the_fermi_level_per_eV_per_atom_of_its_element": {"Sc 3d": 1.06, "P 3p": 0.05, "Te 5s": 0.005, "Te 5p": 0.068}}, "structure": {"cell": {"a": 7.109, "b": 12.028, "c": 6.916, "beta": 109.91}, "sites": [["Sc", "4c", 0.25, 0.25, 0], ["Sc", "8f", 0.1994, 0.0692, 0.4948], ["P", "4e", 0, 0.9095, 0.25], ["Te", "4e", 0, 0.2606, 0.25], ["Te", "4e", 0, 0.5795, 0.25]], "relaxed_in": "r²SCAN", "starting_structure": "a calculated one from the Alexandria database"}, "ground_state": {"method": "r²SCAN", "program": "our DFT code", "energy_above_hull_meV_per_atom": 71, "magnetic_order": "none"}, "notes_on_the_results": {"notes": ["Part of Sc 3d lies far down, among the s bands, which pull its lower mark down to −7.6 eV, so that isn't given as a value.", "Within 1.5 eV of the Fermi level the density of states, per eV and atom and averaged over about 0.1 eV, is highest (2.10) at the upper end of that range. Within 1.5 eV of the Fermi level it is lowest (0.006) at −1.35 eV.", "The remaining notes are on the crystal's structure and ground state.", "Another structure of this formula, one from Alexandria in space group C2/m, lies 35 meV per atom below the crystal."]}, "run_times": {"this_property": ["Our DFT code, r²SCAN single point with density of states (12 atoms, 6×6×6 k-mesh, 1,210-point k-mesh for the density of states): 63 s on 16 vCPUs (Intel Xeon)."]}}